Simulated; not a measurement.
{"formula": "LaOF", "space_group": "R-3m", "property": "core-level binding energy in X-ray photoemission", "of": {"line": "La 3d5/2"}, "method": {"name": "HSE06 without the valence electrons' spin–orbit coupling, with a core electron taken out of one atom in a supercell of 72 atoms, and the valence electrons relaxed (ΔSCF)", "program": "dft", "known_error": "In our tests without moments, this calculation in HSE06 put 15 measured lines of elements past Ti too low by 0.4 to 2.8 eV, so only differences between one element's crystals should be set against measurements."}, "notes": ["The hole leaves the supercell charged. The DFT code adds 0.58 eV for its periodic images, with the electrons' permittivity of 3.2 to 3.5 that it gives in r²SCAN.", "Counted from the valence band's top, an energy tells as much of that top as of the atom's charge, and a spectrum that is counted from the Fermi level would lie higher.", "A real line of La is often split, since a hole can change the filling of the f shell or couple to it, and this gives only one energy for it.", "The energies are the calculation's own, with no measured line to set their scale. In the supercell, the DFT code's search for a lower state of the electrons was off. Satellites, vibrations and surfaces are left out.", "The remaining notes are on the crystal's structure and ground state.", "The gap in r²SCAN is typically 20 to 30% too narrow, by our tests."], "values": {"binding_energy_from_the_valence_band_top_eV": 827.26, "counted_from": "the valence band's top"}, "structure": {"cell": {"a": 4.049, "c": 20.224}, "sites": [["La", "6c", 0, 0, 0.2419], ["O", "6c", 0, 0, 0.1228], ["F", "6c", 0, 0, 0.3706]], "relaxed_in": "r²SCAN", "starting_structure": "a calculated one from the Materials Project"}, "ground_state": {"method": "r²SCAN", "program": "dft", "energy_above_hull_meV_per_atom": 0, "magnetic_order": "none"}, "notes_on_the_results": {"notes": ["The same calculation in plain r²SCAN gives 829.57 eV. Part of that difference is the core's own, and alike in all of the element's crystals."]}, "run_times": {"this_property": ["HSE06 single point (6 atoms, 96 k-points): 14 s on 16 vCPUs (AMD EPYC).", "r²SCAN DFPT permittivity and Born charges with their ground state (6 atoms, 108 k-points, further k-points of its own for the field's response): 13 s on 4 vCPUs (AMD EPYC).", "pydefect, image-charge correction: 1 s on 4 vCPUs (Intel Xeon).", "HSE06 ΔSCF core-level binding energy from a ground state and a spin-polarised core-hole run (72 atoms, 8 k-points): 88 min on 32 vCPUs (Intel Xeon).", "r²SCAN single point (6 atoms, 96 k-points): 7 s on 4 vCPUs (AMD EPYC).", "r²SCAN ΔSCF core-level binding energy from a ground state and a spin-polarised core-hole run (72 atoms, 8 k-points): 6.8 min on 16 vCPUs (AMD EPYC).", "Together these used 49 vCPU-hours."]}}